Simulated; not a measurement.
{"formula": "In3OCl7", "space_group": "P3m1", "property": "relaxed structure and formation energy", "method": {"name": "r²SCAN+rVV10", "program": "dft", "known_error": "On layered crystals in our tests, it missed measured formation enthalpies by 0.08 eV per atom and volumes by 1.9% on average. Its competing phases and elements may have used any of our builds. Put on one zero, their energies agreed within 0.13 meV per atom in nine of ten, but about one magnetic run in fifty ended in another state."}, "notes": ["A learned potential took the relaxation's first steps, and DFT finished it. No distortion of lower symmetry was looked for, except any that an order of spins or orbitals brings, so the crystal may be unstable against one.", "The hull is built from a list of measured and predicted phases of these elements, in the same method. Most of those were relaxed by a learned potential and then loosely by DFT, which in a few left the potential's cell as it was.", "A label such as Cl1 counts that element's sites, in the structure's order.", "The formation energy is relative to fcc In, O₂ molecules and Cl₂ molecules.", "Our list of phases has no other structure of this formula, so none was compared.", "The gap of a halide in r²SCAN+rVV10 is typically 25 to 35% too narrow, by our tests."], "structure": {"cell": {"a": 7.192, "c": 5.832}, "sites": [["In", "3d", 0.1555, 0.8445, 0], ["O", "1a", 0, 0, 0.141], ["Cl", "1b", "1/3", "2/3", 0.7481], ["Cl", "3d", 0.4979, 0.5021, 0.2336], ["Cl", "3d", 0.8325, 0.1675, 0.7341]], "relaxed_in": "r²SCAN+rVV10", "before_relaxation": {"source": "a calculated one from the Alexandria database", "space_group": "P3m1", "cell": {"a": 7.335, "c": 6.563}, "sites": [["In", "3d", 0.1555, 0.8445, 0], ["O", "1a", 0, 0, 0.1275], ["Cl", "1b", "1/3", "2/3", 0.7723], ["Cl", "3d", 0.495, 0.505, 0.2102], ["Cl", "3d", 0.8336, 0.1664, 0.7641]]}}, "values": {"formation_energy_eV_per_atom": -1.468, "energy_above_hull_meV_per_atom": 62, "cohesive_energy_eV_per_atom": 3.28, "band_gap_eV": 3.35, "gap_is_direct": true, "least_direct_gap_eV": 3.35, "density_g_per_cm3": 3.87, "volume_Å3_per_atom": 23.75, "magnetic_order": "none", "dimensions_of_bonding": 2, "is_polar": true, "nearest_neighbours_Å": {"In–O": 2.1, "In–Cl": 2.53}, "neighbours": {"In": "1 O at 2.10 Å and 5 Cl (2 at 2.53, 2 at 2.54 and 1 at 2.66 Å) [InOCl₅ octahedron, angles 85 to 103°]", "O": "3 In at 2.10 Å", "Cl1": "3 In at 2.66 Å", "Cl2": "2 In at 2.53 Å (98° apart)", "Cl3": "2 In at 2.54 Å (83° apart)"}, "shortest_distances_of_other_pairs_Å": {"In–In": 3.36}, "lowest_mixture_of_other_formulas": [{"formula": "InCl3", "space_group": "C2/m", "share_of_atoms": 0.727, "formation_energy_eV_per_atom": -1.461, "structure_is_by_analogy": true}, {"formula": "InOCl", "space_group": "Pmmn", "share_of_atoms": 0.273, "formation_energy_eV_per_atom": -1.715, "structure_is_from": "the Materials Project"}], "energy_above_that_mixture_meV_per_atom": 62}, "notes_on_the_results": {"notes": ["Through its 1 O and 5 Cl, In shares edges with 4 In.", "The strongest bonds, judged by their lengths, form layers, and the shortest contact between those is Cl–Cl at 3.59 Å.", "No moments survive from a start with parallel spins.", "The band gap is direct, at Γ."]}, "run_times": {"relaxation_and_ground_state": ["The learned potential PET-MAD, first guess at the structure, which DFT may not use (11 atoms): 10 s on 4 vCPUs (Intel Xeon).", "r²SCAN+rVV10 single point (11 atoms, 48 k-points, spin-polarised): 22 s on 4 vCPUs (Intel Xeon).", "r²SCAN+rVV10 relaxation (11 atoms, 48 k-points, 6 steps): 24 s on 4 vCPUs (Intel Xeon).", "r²SCAN+rVV10 relaxation (11 atoms, 189 k-points, 2 steps): 19 s on 16 vCPUs (Intel Xeon).", "r²SCAN+rVV10 single point with band energies (11 atoms, 48 k-points, bands at 54 k-points): 8 s on 16 vCPUs (Intel Xeon).", "r²SCAN+rVV10 single point with band energies (11 atoms, 48 k-points, bands at 16 k-points): 17 s on 4 vCPUs (Intel Xeon).", "Together these used 12 vCPU-minutes."]}}